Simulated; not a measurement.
{"material": "Pd(001) on ZrSiO₄(100) (zircon structure)", "family": "metal films on oxides and halides", "design": {"metal": "Pd(001)", "substrate": "ZrSiO4(100)"}, "interface": "Pd(001) on ZrSiO₄(100) (zircon structure)", "metal_structure": "fcc", "model": "A clean film on a clean face, at 0 K. It is strained to a common cell with at least six of its atoms to a layer, and never to a smaller one or a multiple of that, even where the two lattices match, so it usually meets the face at many different sites. The work of adhesion is the work to part them, or twice the metal's surface energy if that is less. The contact angle follows from it by the Young–Dupré equation.", "method": "r²SCAN+rVV10 with PAW at 450 eV, in the DFT code. The learned potential PET-MAD searched for the face's reconstruction and the film's placing, and DFT relaxed the lowest that it found, with the ceramic's lower half held and the film's outer layers rigid. There is no dipole correction. Each material's crystal and surface energy, and an insulator's band edges, were calculated once beforehand, and aren't among this design's timed runs.", "check_against_measurements": {"summary": "The work of adhesion was compared with published wetting, mostly read at second hand (Harding 1970, Ogino 1973, Li 1992, Gladkikh 2015, and others). Nearly all is of liquid drops, whose works were divided by 0.78, the median ratio of the liquids' measured tensions to the calculated surface energies. On 46 pairs, changes were 0.73 J/m² off, against 0.84 for predicting none, but changes of substrate alone were no better than predicting none, and Fe, Co and Ni on silica came out about 1 J/m² too low. So the least change is supported only for a change of metal. A single contact angle, fitted to all pairs, does better, at 0.60. Pairs that reacted in the laboratory were left out, though some are allowed here, such as Ti on MgO. The angle was not scored, and the height and the barrier are unchecked. Three pairs that were found later, on Y₂O₃ and BaTiO₃, were missed by 0.4 to 0.6 J/m², and leave those figures nearly as they are. Only 16 of the listed crystals were compared, so the rest are unchecked, as are films of Sb, Bi and compounds.", "properties": {"work of adhesion": {"bar": "missed, with an error in a change of 0.73 J/m² where at most 0.45 was allowed, and 73% of signs right where 80% were needed", "least_change_taken_as_resolved": "0.8 J/m²"}}, "failed": {"a work of adhesion's change between two substrates": "an error in a change of 0.68 J/m², against a bar of 0.45 and 0.60 for predicting no change"}}, "work_of_adhesion_J_per_m2": 1.06, "work_to_part_J_per_m2": 1.06, "work_to_part_before_sides_relax_J_per_m2": 1.26, "work_to_part_by_PET_MAD_J_per_m2": 0.63, "given_back_as_sides_relax_J_per_m2": {"film": 0.03, "ceramic": 0.16}, "contact_angle_degrees": 120, "metal_surface_energy_J_per_m2": 2.1, "ceramic_surface_energy_mean_of_both_faces_J_per_m2": 1.28, "first_layer_above_highest_ceramic_atom_angstrom": 1.85, "first_layer_to_nearest_ceramic_atom": {"Pd–O": {"least_angstrom": 2.07, "mean_angstrom": 2.66, "film_atoms": 16, "film_atoms_near_the_least": 7, "near_means_within_angstrom": 0.35}, "Pd–Zr": {"least_angstrom": 3.18, "mean_angstrom": 3.51, "film_atoms": 16, "film_atoms_near_the_least": 10, "near_means_within_angstrom": 0.35}, "Pd–Si": {"least_angstrom": 3.3, "mean_angstrom": 3.51, "film_atoms": 16, "film_atoms_near_the_least": 12, "near_means_within_angstrom": 0.35}}, "in_the_top_angstrom_of_a_cell_of_the_bare_face": "2 O", "area_angstrom2": 118.6, "film_principal_strains": [0.0505, -0.0683], "angle_as_laid_between_film_shortest_in_plane_bond_and_face_shortest_repeat_degrees": 17.5, "k_mesh": [3, 2, 1], "electron_barrier_with_HSE06_edges_eV": 2.45, "ceramic_HSE06_gap_on_its_mesh_eV": 6.51, "barrier_range_over_the_middle_atoms_eV": 0.32, "barrier_definition": "The bulk's HSE06 conduction edge, lined up on the electrostatic potential at the slab's middle atoms, less the slab's r²SCAN+rVV10 Fermi level. The range is the span of those atoms' line-ups. That span is between single sites of a thin, relaxed slab, and isn't the mean's error. In 173 test designs the innermost atoms alone moved the mean by at most about 0.25 eV.", "bulk_HSE06_and_r2SCAN_edges_seconds_on_16_CPUs": 24, "structure_relaxed_by_PET_MAD": {"cell_angstrom": [[5.982, 6.607, 0.0], [-11.965, 6.607, 0.0], [0.0, 0.0, 27.879]], "elements": ["O", "O", "O", "O", "O", "O", "Zr", "Zr", "Zr", "Si", "Si", "Si", "O", "O", "O", "O", "O", "O", "Zr", "Zr", "Zr", "Si", "Si", "Si", "O", "O", "O", "O", "O", "O", "O", "O", "O", "O", "O", "O", "O", "O", "O", "O", "O", "O", "Zr", "Zr", "Zr", "Si", "Si", "Si", "O", "O", "O", "O", "O", "O", "Zr", "Zr", "Zr", "Si", "Si", "Si", "O", "O", "O", "O", "O", "O", "O", "O", "O", "O", "O", "O", "O", "O", "O", "O", "O", "O", "Zr", "Zr", "Zr", "Si", "Si", "Si", "O", "O", "O", "O", "O", "O", "Zr", "Zr", "Zr", "Si", "Si", "Si", "O", "O", "O", "O", "O", "O", "O", "O", "O", "O", "O", "O", "Pd", "Pd", "Pd", "Pd", "Pd", "Pd", "Pd", "Pd", "Pd", "Pd", "Pd", "Pd", "Pd", "Pd", "Pd", "Pd", "Pd", "Pd", "Pd", "Pd", "Pd", "Pd", "Pd", "Pd", "Pd", "Pd", "Pd", "Pd", "Pd", "Pd", "Pd", "Pd", "Pd", "Pd", "Pd", "Pd", "Pd", "Pd", "Pd", "Pd", "Pd", "Pd", "Pd", "Pd", "Pd", "Pd", "Pd", "Pd", "Pd", "Pd", "Pd", "Pd", "Pd", "Pd", "Pd", "Pd", "Pd", "Pd", "Pd", "Pd", "Pd", "Pd", "Pd", "Pd"], "positions_angstrom": [[-3.484, 8.258, 5.501], [-9.466, 8.258, 5.501], [2.499, 8.258, 5.501], [-8.482, 4.954, 5.5], [3.483, 4.954, 5.5], [-2.5, 4.954, 5.5], [-6.802, 4.954, 6.722], [-6.802, 11.561, 6.722], [-0.82, 4.954, 6.722], [-2.278, 8.258, 6.563], [-8.261, 8.258, 6.563], [-2.278, 1.65, 6.563], [-1.14, 9.449, 6.546], [-7.123, 9.449, 6.546], [-1.14, 2.841, 6.546], [-1.139, 7.068, 6.547], [-7.122, 7.068, 6.547], [4.843, 7.068, 6.547], [-5.164, 8.258, 6.723], [0.819, 1.65, 6.723], [0.819, 8.258, 6.723], [-3.704, 11.56, 6.563], [2.278, 4.953, 6.563], [-3.704, 4.953, 6.563], [-10.824, 6.144, 6.547], [1.141, 6.144, 6.547], [-4.842, 6.144, 6.547], [-4.843, 10.371, 6.546], [1.14, 3.763, 6.546], [-4.843, 3.763, 6.546], [-3.259, 8.258, 7.91], [-9.242, 8.258, 7.91], [2.723, 8.258, 7.91], [-8.704, 4.954, 7.909], [3.261, 4.954, 7.909], [-2.722, 4.954, 7.909], [-6.319, 4.955, 8.768], [-6.319, 11.562, 8.768], [-0.337, 4.955, 8.768], [-5.646, 8.26, 8.768], [0.336, 1.653, 8.768], [0.336, 8.26, 8.768], [-3.739, 8.259, 9.986], [-9.722, 8.259, 9.986], [2.243, 8.259, 9.986], [-5.235, 11.563, 9.986], [0.748, 4.956, 9.986], [-5.235, 4.956, 9.986], [-10.146, 6.174, 9.986], [1.818, 6.174, 9.986], [-4.164, 6.174, 9.986], [-4.164, 10.345, 9.986], [1.818, 3.737, 9.986], [-4.164, 3.737, 9.986], [-8.226, 4.956, 9.986], [3.739, 4.956, 9.986], [-2.244, 4.956, 9.986], [-0.748, 8.259, 9.986], [-6.73, 8.259, 9.986], [-0.748, 1.652, 9.986], [-1.819, 9.478, 9.986], [-7.801, 9.478, 9.986], [-1.819, 2.87, 9.986], [-1.819, 7.041, 9.986], [-7.801, 7.041, 9.986], [4.164, 7.041, 9.986], [-6.3, 4.957, 11.228], [-6.305, 11.565, 11.226], [-0.312, 4.958, 11.229], [-5.667, 8.261, 11.23], [0.317, 1.651, 11.225], [0.322, 8.257, 11.225], [-3.294, 8.248, 12.066], [-9.275, 8.26, 12.08], [2.683, 8.243, 12.095], [-8.67, 4.966, 12.067], [3.302, 4.969, 12.106], [-2.69, 4.96, 12.07], [-6.74, 4.953, 13.28], [-6.742, 11.56, 13.285], [-0.748, 4.95, 13.28], [-2.255, 8.251, 13.327], [-8.254, 8.256, 13.356], [-2.273, 1.655, 13.371], [-1.161, 9.462, 13.341], [-7.151, 9.465, 13.369], [-1.162, 2.856, 13.348], [-1.146, 7.052, 13.354], [-7.139, 7.059, 13.375], [4.813, 7.054, 13.394], [-5.228, 8.26, 13.274], [0.751, 1.656, 13.269], [0.762, 8.264, 13.275], [-3.732, 11.568, 13.323], [2.275, 4.958, 13.381], [-3.72, 4.958, 13.335], [-10.818, 6.162, 13.34], [1.172, 6.166, 13.395], [-4.831, 6.157, 13.366], [-4.827, 10.358, 13.336], [1.166, 3.754, 13.361], [-4.824, 3.752, 13.34], [-3.421, 8.234, 14.44], [-9.423, 8.265, 14.471], [2.557, 8.302, 14.511], [-8.554, 4.979, 14.444], [3.42, 4.933, 14.53], [-2.556, 4.942, 14.451], [1.52, 6.982, 16.445], [0.393, 4.534, 16.339], [-0.634, 2.039, 16.358], [4.186, 6.184, 16.426], [-1.012, 7.923, 16.414], [-2.142, 5.459, 16.443], [-3.277, 2.894, 16.446], [-3.741, 8.677, 16.453], [-4.825, 6.189, 16.425], [-5.88, 3.747, 16.352], [-6.346, 9.384, 16.353], [-7.401, 6.937, 16.458], [-2.516, 11.055, 16.466], [3.011, 3.645, 16.463], [-10.083, 7.685, 16.421], [-5.239, 11.823, 16.372], [3.445, 7.808, 18.432], [2.296, 5.332, 18.436], [1.17, 2.856, 18.407], [0.074, 0.365, 18.376], [0.808, 8.652, 18.433], [-0.317, 6.165, 18.398], [-1.417, 3.679, 18.412], [-1.803, 9.484, 18.442], [-2.925, 6.999, 18.454], [-4.031, 4.503, 18.416], [-4.437, 10.26, 18.427], [-5.564, 7.811, 18.439], [-6.642, 5.322, 18.448], [-7.039, 11.098, 18.422], [-8.183, 8.627, 18.428], [-9.293, 6.129, 18.454], [1.56, 6.981, 20.433], [0.438, 4.503, 20.433], [-0.684, 2.025, 20.433], [4.177, 6.155, 20.433], [-1.058, 7.807, 20.433], [-2.179, 5.329, 20.433], [-3.301, 2.851, 20.433], [-3.675, 8.632, 20.433], [-4.797, 6.155, 20.433], [-5.918, 3.677, 20.433], [-6.292, 9.458, 20.433], [-7.414, 6.981, 20.433], [-2.553, 11.11, 20.433], [3.055, 3.677, 20.433], [-10.031, 7.807, 20.433], [-5.171, 11.936, 20.433], [3.429, 7.807, 22.379], [2.307, 5.329, 22.379], [1.186, 2.851, 22.379], [0.064, 0.373, 22.379], [0.812, 8.632, 22.379], [-0.31, 6.155, 22.379], [-1.432, 3.677, 22.379], [-1.806, 9.458, 22.379], [-2.927, 6.981, 22.379], [-4.049, 4.503, 22.379], [-4.423, 10.284, 22.379], [-5.545, 7.807, 22.379], [-6.666, 5.329, 22.379], [-7.04, 11.11, 22.379], [-8.162, 8.632, 22.379], [-9.284, 6.155, 22.379]]}, "structure_relaxed_by_DFT": {"cell_angstrom": [[5.982, 6.607, 0.0], [-11.965, 6.607, 0.0], [0.0, 0.0, 27.879]], "elements": ["O", "O", "O", "O", "O", "O", "Zr", "Zr", "Zr", "Si", "Si", "Si", "O", "O", "O", "O", "O", "O", "Zr", "Zr", "Zr", "Si", "Si", "Si", "O", "O", "O", "O", "O", "O", "O", "O", "O", "O", "O", "O", "O", "O", "O", "O", "O", "O", "Zr", "Zr", "Zr", "Si", "Si", "Si", "O", "O", "O", "O", "O", "O", "Zr", "Zr", "Zr", "Si", "Si", "Si", "O", "O", "O", "O", "O", "O", "O", "O", "O", "O", "O", "O", "O", "O", "O", "O", "O", "O", "Zr", "Zr", "Zr", "Si", "Si", "Si", "O", "O", "O", "O", "O", "O", "Zr", "Zr", "Zr", "Si", "Si", "Si", "O", "O", "O", "O", "O", "O", "O", "O", "O", "O", "O", "O", "Pd", "Pd", "Pd", "Pd", "Pd", "Pd", "Pd", "Pd", "Pd", "Pd", "Pd", "Pd", "Pd", "Pd", "Pd", "Pd", "Pd", "Pd", "Pd", "Pd", "Pd", "Pd", "Pd", "Pd", "Pd", "Pd", "Pd", "Pd", "Pd", "Pd", "Pd", "Pd", "Pd", "Pd", "Pd", "Pd", "Pd", "Pd", "Pd", "Pd", "Pd", "Pd", "Pd", "Pd", "Pd", "Pd", "Pd", "Pd", "Pd", "Pd", "Pd", "Pd", "Pd", "Pd", "Pd", "Pd", "Pd", "Pd", "Pd", "Pd", "Pd", "Pd", "Pd", "Pd"], "positions_angstrom": [[-3.484, 8.258, 5.501], [-9.466, 8.258, 5.501], [2.499, 8.258, 5.501], [-8.482, 4.954, 5.5], [3.483, 4.954, 5.5], [-2.5, 4.954, 5.5], [-6.802, 4.954, 6.722], [-6.802, 11.561, 6.722], [-0.82, 4.954, 6.722], [-2.278, 8.258, 6.563], [-8.261, 8.258, 6.563], [-2.278, 1.65, 6.563], [-1.14, 9.449, 6.546], [-7.123, 9.449, 6.546], [-1.14, 2.841, 6.546], [-1.139, 7.068, 6.547], [-7.122, 7.068, 6.547], [4.843, 7.068, 6.547], [-5.164, 8.258, 6.723], [0.819, 1.65, 6.723], [0.819, 8.258, 6.723], [-3.704, 11.56, 6.563], [2.278, 4.953, 6.563], [-3.704, 4.953, 6.563], [-10.824, 6.144, 6.547], [1.141, 6.144, 6.547], [-4.842, 6.144, 6.547], [-4.843, 10.371, 6.546], [1.14, 3.763, 6.546], [-4.843, 3.763, 6.546], [-3.259, 8.258, 7.91], [-9.242, 8.258, 7.91], [2.723, 8.258, 7.91], [-8.704, 4.954, 7.909], [3.261, 4.954, 7.909], [-2.722, 4.954, 7.909], [-6.319, 4.955, 8.768], [-6.319, 11.562, 8.768], [-0.337, 4.955, 8.768], [-5.646, 8.26, 8.768], [0.336, 1.653, 8.768], [0.336, 8.26, 8.768], [-3.739, 8.259, 9.986], [-9.722, 8.259, 9.986], [2.243, 8.259, 9.986], [-5.235, 11.563, 9.986], [0.748, 4.956, 9.986], [-5.235, 4.956, 9.986], [-10.146, 6.174, 9.986], [1.818, 6.174, 9.986], [-4.164, 6.174, 9.986], [-4.164, 10.345, 9.986], [1.818, 3.737, 9.986], [-4.164, 3.737, 9.986], [-8.226, 4.956, 9.986], [3.739, 4.956, 9.986], [-2.244, 4.956, 9.986], [-0.748, 8.259, 9.986], [-6.73, 8.259, 9.986], [-0.748, 1.652, 9.986], [-1.819, 9.478, 9.986], [-7.801, 9.478, 9.986], [-1.819, 2.87, 9.986], [-1.819, 7.041, 9.986], [-7.801, 7.041, 9.986], [4.164, 7.041, 9.986], [-6.307, 4.96, 11.211], [-6.312, 11.565, 11.209], [-0.322, 4.957, 11.212], [-5.66, 8.257, 11.212], [0.325, 1.649, 11.209], [0.329, 8.255, 11.208], [-3.294, 8.241, 12.035], [-9.27, 8.254, 12.048], [2.681, 8.247, 12.066], [-8.67, 4.97, 12.036], [3.303, 4.966, 12.072], [-2.695, 4.966, 12.038], [-6.745, 4.95, 13.285], [-6.742, 11.562, 13.295], [-0.751, 4.951, 13.295], [-2.25, 8.253, 13.288], [-8.242, 8.259, 13.315], [-2.266, 1.657, 13.331], [-1.163, 9.464, 13.281], [-7.146, 9.468, 13.316], [-1.161, 2.857, 13.303], [-1.15, 7.05, 13.318], [-7.139, 7.057, 13.35], [4.806, 7.049, 13.346], [-5.224, 8.265, 13.279], [0.752, 1.658, 13.286], [0.759, 8.265, 13.283], [-3.738, 11.57, 13.282], [2.265, 4.957, 13.334], [-3.732, 4.955, 13.296], [-10.817, 6.168, 13.3], [1.175, 6.171, 13.345], [-4.832, 6.159, 13.344], [-4.824, 10.357, 13.279], [1.166, 3.751, 13.308], [-4.827, 3.748, 13.288], [-3.422, 8.25, 14.397], [-9.414, 8.279, 14.43], [2.556, 8.305, 14.468], [-8.556, 4.971, 14.401], [3.415, 4.927, 14.483], [-2.563, 4.928, 14.41], [1.528, 6.966, 16.337], [0.391, 4.523, 16.229], [-0.646, 2.047, 16.263], [4.205, 6.193, 16.337], [-1.006, 7.897, 16.327], [-2.143, 5.432, 16.39], [-3.298, 2.888, 16.362], [-3.728, 8.657, 16.406], [-4.824, 6.169, 16.363], [-5.906, 3.736, 16.247], [-6.324, 9.392, 16.263], [-7.406, 6.952, 16.385], [-2.528, 11.061, 16.41], [3.023, 3.653, 16.364], [-10.095, 7.703, 16.356], [-5.234, 11.837, 16.279], [3.441, 7.805, 18.332], [2.298, 5.332, 18.332], [1.168, 2.86, 18.31], [0.063, 0.367, 18.289], [0.809, 8.651, 18.325], [-0.301, 6.161, 18.308], [-1.417, 3.677, 18.325], [-1.802, 9.476, 18.354], [-2.919, 6.989, 18.364], [-4.033, 4.495, 18.327], [-4.44, 10.264, 18.343], [-5.569, 7.811, 18.35], [-6.646, 5.317, 18.353], [-7.042, 11.093, 18.318], [-8.189, 8.632, 18.331], [-9.303, 6.139, 18.358], [1.559, 6.98, 20.306], [0.437, 4.503, 20.306], [-0.684, 2.025, 20.306], [4.176, 6.154, 20.306], [-1.058, 7.806, 20.306], [-2.18, 5.328, 20.306], [-3.302, 2.851, 20.306], [-3.676, 8.632, 20.306], [-4.797, 6.154, 20.306], [-5.919, 3.677, 20.306], [-6.293, 9.458, 20.306], [-7.415, 6.98, 20.306], [-2.554, 11.11, 20.306], [3.055, 3.677, 20.306], [-10.032, 7.806, 20.306], [-5.171, 11.936, 20.306], [3.429, 7.806, 22.252], [2.307, 5.328, 22.252], [1.185, 2.851, 22.252], [0.064, 0.373, 22.252], [0.811, 8.632, 22.252], [-0.31, 6.154, 22.252], [-1.432, 3.677, 22.252], [-1.806, 9.458, 22.252], [-2.928, 6.98, 22.252], [-4.05, 4.503, 22.252], [-4.423, 10.284, 22.252], [-5.545, 7.806, 22.252], [-6.667, 5.328, 22.252], [-7.041, 11.11, 22.252], [-8.162, 8.632, 22.252], [-9.284, 6.154, 22.252]]}, "run_times": ["search of a film's placings with PET-MAD (172 atoms): 112 s on 16 vCPUs (AMD EPYC).", "r²SCAN+rVV10 relaxation of a slab, 5 runs (64 to 172 atoms): 44 to 424 s each on 16 vCPUs (AMD EPYC, Intel Xeon).", "r²SCAN+rVV10 levels of a slab (172 atoms): 103 s on 16 vCPUs (AMD EPYC)."]}